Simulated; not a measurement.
{"formula": "La2CuInSe4", "space_group": "Cmcm", "property": "relaxed structure and formation energy", "method": {"name": "r²SCAN+rVV10", "program": "dft"}, "notes": ["A learned potential took the relaxation's first steps, and DFT finished it. No distortion of lower symmetry was looked for, except any that an order of spins or orbitals brings, so the crystal may be unstable against one.", "The hull is built from a list of measured and predicted phases of these elements, in the same method. Most of those were relaxed by a learned potential and then loosely by DFT, which in a few left the potential's cell as it was.", "In our tests the cohesive energies of 22 transition metals missed by 0.4 eV per atom on average, and a compound carries its elements' errors in proportion.", "A label such as Se1 counts that element's sites, in the structure's order.", "Our list of phases has no other structure of this formula, so none was compared.", "r²SCAN+rVV10 puts Cu's and Ag's filled d levels too high, so such a compound's gap is typically 0.6 to 1.1 eV too narrow, and can close."], "values": {"formation_energy_eV_per_atom": -1.521, "energy_above_hull_meV_per_atom": 115, "cohesive_energy_eV_per_atom": 4.78, "band_gap_eV": 0.93, "gap_is_direct": false, "least_direct_gap_eV": 1.13, "density_g_per_cm3": 5.7, "volume_Å3_per_atom": 28.09, "magnetic_order": "none", "dimensions_of_bonding": 3, "is_polar": false, "nearest_neighbours_Å": {"Cu–Se": 2.46, "La–Se": 2.92, "In–Se": 3.27}, "neighbours": {"La": "6 Se at 2.92 to 3.03 Å and 2 Cu at 3.48 Å [LaSe₆ octahedron, angles 87 to 93°]", "Cu": "4 Se (2 at 2.46 and 2 at 2.53 Å) and 4 La at 3.48 Å [CuSe₄ tetrahedron, angles 102 to 114°]", "In": "6 Se (2 at 3.27 and 4 at 3.39 Å) [distorted InSe₆ trigonal prism; 2 more Se at 3.97 Å]", "Se1": "4 La at 3.03 Å", "Se2": "2 Cu at 2.53 Å (114° apart), 2 La at 2.92 Å and 2 In at 3.27 Å", "Se3": "1 Cu at 2.46 Å, 3 La (2 at 2.97 and 1 at 3.02 Å) and 2 In at 3.39 Å"}, "shortest_distances_of_other_pairs_Å": {"Cu–In": 3.87}, "lowest_mixture_of_other_formulas": [{"formula": "La2Se3", "space_group": "Pnma", "share_of_atoms": 0.625, "formation_energy_eV_per_atom": -2.356, "structure_is_by_analogy": true}, {"formula": "InSe", "space_group": "R3m", "share_of_atoms": 0.25, "formation_energy_eV_per_atom": -0.654, "structure_is_from": "the Materials Project"}, {"formula": "Cu", "share_of_atoms": 0.125}], "energy_above_that_mixture_meV_per_atom": 115}, "structure": {"cell": {"a": 4.247, "b": 14.494, "c": 14.606}, "sites": [["La", "8f", 0, 0.3649, 0.0628], ["Cu", "4c", 0, 0.8403, 0.25], ["In", "4c", 0, 0.107, 0.25], ["Se", "4a", 0, 0, 0], ["Se", "4c", 0, 0.4354, 0.25], ["Se", "8f", 0, 0.2668, 0.6197]], "relaxed_in": "r²SCAN+rVV10", "before_relaxation": {"source": "a calculated one from the Open Quantum Materials Database", "space_group": "Cmcm", "cell": {"a": 4.273, "b": 14.622, "c": 14.744}, "sites": [["La", "8f", 0, 0.3649, 0.0632], ["Cu", "4c", 0, 0.8384, 0.25], ["In", "4c", 0, 0.1055, 0.25], ["Se", "4a", 0, 0, 0], ["Se", "4c", 0, 0.4334, 0.25], ["Se", "8f", 0, 0.2663, 0.6178]]}}, "notes_on_the_results": {"notes": ["Through its 6 Se, La shares edges with 5 La, 2 Cu and 1 In, and corners with 3 La (La–Se–La 139 to 180°), 1 Cu and 6 In. Through its 4 Se, Cu shares edges with 4 La and 3 In, and corners with 2 La, 2 Cu (Cu–Se–Cu 114°) and 2 In. Through its 6 Se, In shares faces with 2 In, edges with 2 La and 3 Cu, and corners with 12 La and 2 Cu.", "The formation energy is relative to double hcp La, fcc Cu, fcc In and trigonal Se.", "No moments survive from a start with parallel spins.", "The band gap is indirect, from Γ to the zone-boundary point k = (0, 1, 0). The least direct gap lies at a point near k = (0, 0.78, 0). Here k is in the reciprocal axes of the conventional cell."], "on_the_method": {"known_error": "On compounds with a large volume per atom in our tests, it missed measured formation enthalpies by 0.06 eV per atom and volumes by 1.7% on average. Its competing phases and elements may have used any of our builds. Put on one zero, their energies agreed within 0.13 meV per atom in nine of ten, but about one magnetic run in fifty ended in another state."}}, "run_times": {"relaxation_and_ground_state": ["The learned potential PET-MAD, first guess at the structure, which DFT may not use (16 atoms): 13 s on 4 vCPUs (AMD EPYC).", "r²SCAN+rVV10 single point (16 atoms, 24 k-points, spin-polarised): 24 s on 4 vCPUs (AMD EPYC).", "r²SCAN+rVV10 single point (16 atoms, 96 k-points): 13 s on 16 vCPUs (AMD EPYC).", "r²SCAN+rVV10 relaxation, 2 runs (16 atoms): 14 s (96 k-points, 2 steps) and 16 s (48 k-points, 6 steps) on 16 vCPUs (AMD EPYC).", "r²SCAN+rVV10 single point with band energies, 2 runs (16 atoms, 80 k-points): 11 s (bands at 15 k-points) and 28 s (bands at 84 k-points) on 16 vCPUs (AMD EPYC).", "Together these used 24 vCPU-minutes."]}}